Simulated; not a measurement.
{"formula": "KTlVCl4", "space_group": "I4mm", "property": "magnetic ground state among collinear orders", "method": {"name": "r²SCAN+U+rVV10 (U = 1 eV on V)", "program": "dft", "known_error": "On oxides and halides with a U in our tests, it told rightly whether a magnet has a net moment or is an antiferromagnet in 158 of 184, missed measured ordered moments by 0.3 μB on average, and gave an order to 10 of 11 that really have none. Its competing phases and elements may have used any of our builds. Put on one zero, their energies agreed within 0.13 meV per atom in nine of ten, but about one magnetic run in fifty ended in another state."}, "notes": ["The moments are spins alone, and a site's is that within a sphere whose radius is about 0.4 of its atom's shortest bond.", "The values with spin–orbit coupling rest on a further run, with no atom moved and the spins started along c. All the others leave it out.", "In our tests on five chlorides and bromides, the gap in r²SCAN with a U was up to 1.5 eV too narrow.", "With spin–orbit coupling a gap in r²SCAN+U+rVV10 is usually too narrow, so it needn't be nearer the real one than the gap without."], "caution": "Some of these results are doubtful; see the notes after them.", "structure": {"cell": {"a": 4.897, "c": 15.624}, "sites": [["K", "2a", 0, 0, 0], ["Tl", "2a", 0, 0, 0.2847], ["V", "2a", 0, 0, 0.6424], ["Cl", "2a", 0, 0, 0.4821], ["Cl", "2a", 0, 0, 0.8024], ["Cl", "4b", 0, 0.5, 0.14]], "relaxed_in": "r²SCAN+U+rVV10 (U = 1 eV on V)", "starting_structure": "a calculated one from the Alexandria database"}, "values": {"magnetic_order": "antiferromagnetic", "kind_of_order_is_decided_in_this_method": true, "net_moment_μB_per_formula_unit": 0.0, "site_moments_μB": {"V": [2.46, -2.46]}, "with_spin_orbit": {"sizes_of_spin_moments_μB": {"V": 2.46}}, "without_it_on_the_same_k_points": {"sizes_of_spin_moments_μB": {"V": 2.46}}, "list_of_orders": [{"order": "the ground state's order (spins opposed in all of the V–V pairs at 4.91 Å and half at 8.54 Å)", "energy_meV_per_magnetic_atom": -37}, {"order": "spins opposed in half of the V–V pairs at 4.91 Å and half at 8.54 Å", "energy_meV_per_magnetic_atom": -19.2}, {"order": "spins opposed in none of the V–V pairs at 4.91 Å and all at 8.54 Å", "energy_meV_per_magnetic_atom": 0.0}, {"order": "parallel spins", "energy_meV_per_magnetic_atom": 0}]}, "ground_state": {"method": "r²SCAN+U+rVV10", "program": "dft", "energy_above_hull_meV_per_atom": 27}, "notes_on_the_results": {"notes": ["By their coarse meshes of k-points, the list's energies can be several meV off.", "Spins are opposed in all of the V–V pairs at 4.90 Å and in none at 6.93 Å. The spins form alternating (110) layers, 3.5 Å apart. The pairs that Cl bridges at over 140° are V–Cl–V at 4.90 Å (178°), all opposed.", "This is the lowest state found from five collinear starts. The list's distances and energies, per V, are from rougher runs with fewer k-points, on the structure relaxed from parallel spins. With the two compared states relaxed and with the full k-points, this state lies 38 meV per V below parallel spins. The list leaves out the state without moments, which lies at +3003."]}}